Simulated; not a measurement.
{"formula": "Y3Al5O12", "space_group": "Ia-3d", "property": "the gap in a hybrid made for molecules, with unscreened exchange at long range", "method": {"name": "a long-range corrected hybrid, starting from the crystal as relaxed in r²SCAN", "program": "dft", "settings": {"hybrid": "CAM-B3LYP"}, "run_in": "CAM-B3LYP", "as_run": ["The DFT code calculated the crystal as relaxed in r²SCAN, with no atom moved, in CAM-B3LYP, which has 19% exact exchange at short range and 65% at long range, with parameters fitted to molecules."], "in_general": "CAM-B3LYP (Yanai et al., 2004) and LC-ωPBE (Vydrov and Scuseria, 2006) lack a crystal's screening. Spin–orbit coupling and zero-point motion are left out. Allowing for those, in our tests CAM-B3LYP's gaps were 1 to 3 eV too wide in semiconductors and main-group oxides, and LC-ωPBE's 4 to 5, reaching 5 and 7 with partly filled d shells. CAM-B3LYP was within about 1 eV in alkali halides and alkaline-earth fluorides. The DFT code gives the levels and the moments. Our own scripts find the band edges, taking levels between the k-mesh's points from a like hybrid of shorter range."}, "notes": ["The DFT code calculated the crystal as relaxed in r²SCAN, with no atom moved, in CAM-B3LYP, which has 19% exact exchange at short range and 65% at long range, with parameters fitted to molecules."], "values": {"band_gap_by_CAM-B3LYP_in_eV": 9.59}, "structure": {"cell": {"a": 12.01}, "sites": [["Y", "24c", 0.125, 0, 0.25], ["Al", "16a", 0, 0, 0], ["Al", "24d", 0.375, 0, 0.25], ["O", "96h", 0.0307, 0.0504, 0.6489]], "relaxed_in": "r²SCAN", "starting_structure": "a measured one from the Crystallography Open Database"}, "notes_on_the_results": {"notes": ["Band gap (CAM-B3LYP): 9.59 eV, direct, at Γ. r²SCAN's own gap is 5.10 eV, and direct."]}, "run_times": {"this_calculation": ["CAM-B3LYP single point (80 atoms, 2×2×2 k-mesh): 1.9 min on 16 vCPUs (AMD EPYC).", "The DFT code, double-range-separated hybrid single point with band energies (80 atoms, 2×2×2 k-mesh, bands at 1 k-point): 94 s on 32 vCPUs (AMD EPYC).", "Together these used 81 vCPU-minutes."]}}